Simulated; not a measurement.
{"film": "amorphous In–Mg oxide (In:Mg = 5:1)", "defect": "one added H", "series": "Added H atoms in amorphous In–Mg oxide (In:Mg = 5:1), from site to site", "method": "Plane-wave PAW DFT in our DFT code, at the one k-point (¼, ¼, ¼) and at the film's own fixed lattice. r²SCAN found the structures, with the middle of a smooth cutoff at 330 eV in the searches and then at 540 eV. HSE06, DD-PBE0 and HISS are single points at those structures, at 510 eV. DD-PBE0 has 1/ε∞ = 0.254 of exact exchange, by the film's calculated ε∞, and HISS is a double range-separated hybrid. An even number of electrons was relaxed without spin, and then tested for a lower magnetic state in r²SCAN, but in the hybrids only at saddles with a narrow gap. \"HSE06, relaxed\" is no single point, but has each structure converged again in HSE06. At each charge DFT relaxed starting structures about the site, and for a full shell that stayed there a learned potential proposed more. The lowest form at the site was taken, which needn't be the lowest in the cell. Where hops were searched, it then settled, step by step, into any lower minimum that it reaches with its electrons kept, either over less than 0.2 eV or, if that minimum is no hop away, by a way no higher than its lowest hop. Values are for the settled form unless they say otherwise. H was searched throughout one sphere, of radius 3.5 Å about an O, so its forms lie at different places. At +1 it's a hydroxyl. At −1 it was searched as H⁻ on metal, and separately as a hydroxyl beside two electrons that metals trap within 4.2 Å of the H, and a level takes the lower of those in each method unless it says otherwise. That second search mostly began by drawing two metals together as the O between them made way, or by making room for a lone pair on any Sn, Sb or Ge. It had no learned potential, hops or settling, so how fast its form arises is unknown, and charge 0 wasn't started from it. A hop moves an O or H by over 1.5 Å to another site, or changes what an H is bonded to. It keeps any trapped electrons at every minimum and saddle on its way, and in r²SCAN has a barrier back of at least 0.15 eV. Its barrier is r²SCAN's highest saddle over the start, with no zero-point energy or correction for images. Where it has several, those within 0.1 eV of that one were tested too, and some lower ones, as where its prefactor is large. Its rate adds the waiting time over any of them that lengthens the wait by a quarter or more in some method. An untested one may still be the slowest. A rate is along that one way, and counts no time in any minimum but the start. A hop's end may fall further. A single hop may be undone, so these aren't the activation energies of diffusion. Climbing-image nudged elastic bands (NEBs) ran towards the likeliest neighbouring minima. A saddle was sought at each hump, and any that converged was relaxed down both sides, until saddles, or NEBs with no hump, joined the two ends, or a few rounds had run. The lowest hops found are given, with each sort of end in turn. Rates are from harmonic transition-state theory with quantum modes and no thermal expansion, times Skodje and Truhlar's tunnelling factor for a parabolic barrier. A prefactor is one saddle's rate divided by exp(−barrier/kT), so it includes the zero-point energy, which the barrier leaves out. Every method's rate has r²SCAN's prefactor, in which any other mode within 15 cm⁻¹ of zero counts as 15. The modes are the whole cell's, at the lower cutoff. Structures and charges are r²SCAN's. A metal counts as bonded to O and to H within 2.65 and 2.45 Å for In and 2.65 and 2.45 Å for Mg. A bond to O is broken or made if it passes that by 0.15 Å on both sides. Coordinates are in Å from the O, the vacant site, the H or the middle of two H.", "film's_making": "The film is modelled by 6 cubic and periodic cells of 145 atoms, with no surface and no hydrogen of their own. They're fully oxidised (In at +3, Mg at +2), so no cation dopes them, and they have no carriers. A learned potential cooled each from a melt, at 30 K/ps from 1,900 to 700 K, at no pressure. Its cations began mixed at random, and cells so small can't show whether they would separate. 2 more of this film's cells were dropped for beginning to crystallise. r²SCAN relaxed the cells to zero pressure, though a cube keeps a shear stress, mostly of 1 to 2 GPa, and aged them: it put a vacancy (neutral, and +2) or a proton at each O, or a hydride beside each metal atom, relaxed, undid that and relaxed again, and kept forms that were over 0.04 eV lower with no O–O or metal–metal bond. A wider search can still find lower ones. A sputtered or ALD film isn't made so, and its structure may differ.", "known_errors": "A random sample of defects was repeated, across some tens of amorphous oxides of In or Sn with various other cations. At the same structures, 55 r²SCAN barriers differed in VASP by 0.04 eV (root mean square; 5% of their mean). Against the RPA at the same structures, 227 barriers differed by 14% of their mean in r²SCAN, 8% in HSE06, 7% in DD-PBE0 and 18% in HISS (root mean squares). On average r²SCAN's were 7% lower, and HISS's 7% higher. The following tests are of the same methods in amorphous In–Ga–Zn oxides, and not in this film. At 34 sites r²SCAN's search was repeated with twice the effort and another seed. Of their 50 lowest barriers, 37 stayed within 0.05 eV. The rest moved by a median of 24%, and three several-fold, mostly as the defect began in another form. At the full cutoff and with opposite finite differences, 12 hops' r²SCAN prefactors moved by 0.08 of a decade (root mean square; 20%), but the harmonic approximation itself wasn't tested. Converged again in cells eight times as large, in r²SCAN at the lower cutoff, 61 barriers moved by 0.10 eV (root mean square; 12% of their mean), and most where the defect rearranges the film widely. Nine more had saddles whose filled level lay over r²SCAN's conduction edge or within 0.3 eV of it, and at least four of those ionised. Even with their electrons kept at the defect, the nine fell by 25% on average (17% in HSE06 at those structures), and two by over 75%. ", "lab_check": "Nothing that this method gives for defects in this film has been checked against measurements. Against six measured amorphous oxides with Sn or Mg, HSE06's gaps were on average 31% too narrow, and HISS's and DD-PBE0's 12 and 15% off (root mean squares). What follows is of the same method in oxides of In, Ga and Zn alone. We found no measurement of single hops in a film, or of H⁻'s, so only H⁺'s long-range diffusion was tested. For H⁺ in crystalline In₂O₃, HSE06's diffusivity at 450 °C was 6 times the measured one, within our bar of 30 times, but its activation energy was 44% (0.21 eV) too high, which misses our bar of 25%. In amorphous InGaZnO₄, HSE06's diffusivity (a geometric mean of eight cells) was off from four measured ones by a factor of 12 (from the logarithms' root mean square), within the bar of 30, being about 12 times too low at 100 °C and 19 times too high at 400. Its activation energy was 54% (0.44 eV) over the slope through those four, which misses the bar of 25%, and the other methods' were 46 to 68% over. The search was widened after the first comparison, in which HSE06 had a factor of 14 and 61%. The four are from one study, by way of a later paper's figure, of films rich in H whose ratio we took to be 1:1:1, and don't lie on one line: deuterium's slope up to 200 °C is 0.89 eV, and H's from 300 °C is 1.29. In crystalline ZnO, where we set no bar as measured slopes disagree, HSE06's diffusivity at 300 °C was about 85 times two measured ones, which traps may lower. Models of films' anneals and transistors' drift that were built on like calculations have missed their tests against measurements.", "cell": {"atoms": "In50 Mg10 O85", "side_Å": 12.32, "film's_density_g/cm³": 6.47}, "site": "cell 5, site 135, an O that was chosen at random, apart from its cell's others", "charges": [{"charge": "+1", "start": {"hydrogen_is": "a hydroxyl", "hydrogen": [{"nearest_O_Å": 0.976, "next_O_Å": 2.24, "between_those_O_Å": 2.9, "nearest_O's_metals": "Mg at 1.99 Å (5 O), In at 2.22 Å (5 O), Mg at 2.24 Å (6 O)", "Bader_charge_e": 0.59}]}, "search": "15 relaxations at neighbouring places, 35 NEBs and 34 saddles", "hops": [{"hop": "the proton moves to another O", "saddles_on_the_way": 1, "H_moves_Å": [1.32], "film's_change": {"furthest_move": "O by 0.35 Å", "bonds_made": "1 In–O"}, "saddle": {"its_unstable_mode_moves_most": "H", "hydrogen": [{"nearest_O_Å": 1.273, "next_O_Å": 1.28, "between_those_O_Å": 2.54, "nearest_O's_metals": "Mg at 1.98 Å (5 O), Mg at 2.13 Å (6 O), In at 2.24 Å (5 O)", "Bader_charge_e": 0.6}], "atoms_within_3.5_Å_of_the_moving_H_xyz": "H 0.00 0.00 0.00; O 0.71 0.10 1.05; O -0.52 -0.07 -1.17; Mg 0.92 2.04 0.74; O -1.05 -2.20 0.85; Mg 0.97 -2.00 1.35; In -0.64 -2.29 -1.42; In 0.59 1.32 -2.52; O 1.34 -2.51 -0.66; O -1.01 2.75 0.73; O -3.05 0.29 0.65; In -2.83 -0.03 -1.42; O 1.46 2.62 -1.05; In 0.55 0.44 3.26; O 2.55 0.35 -2.28; In -2.49 -1.26 2.05", "imaginary_wavenumber_cm⁻¹": 1326}, "end": {"hydrogen_is": "a hydroxyl", "hydrogen": [{"nearest_O_Å": 0.977, "next_O_Å": 2.32, "between_those_O_Å": 3.22, "nearest_O's_metals": "In at 2.28 Å (6 O), In at 2.29 Å (6 O), In at 2.34 Å (6 O)", "Bader_charge_e": 0.59}]}, "end_over_the_start_eV": {"r²SCAN": -0.05, "HSE06": -0.05, "DD-PBE0": -0.05, "HISS": -0.05, "HSE06, relaxed": -0.05}, "barrier_eV": {"r²SCAN": 0.51, "HSE06": 0.59, "DD-PBE0": 0.6, "HISS": 0.73, "HSE06, relaxed": 0.58}, "barrier's_range_across_methods": {"eV": 0.22, "percent_of_their_mean": 36}, "zero-point_change_eV": -0.15, "rates": {"100 °C": {"prefactor_THz": 2300.0, "log10_of_the_rate_per_second": {"r²SCAN": 8.5, "HSE06": 7.4, "DD-PBE0": 7.3, "HISS": 5.5, "HSE06, relaxed": 7.5}, "range_in_decades": 3.0, "H's_rate_over_D's": 8.6}, "250 °C": {"prefactor_THz": 330.0, "log10_of_the_rate_per_second": {"r²SCAN": 9.6, "HSE06": 8.9, "DD-PBE0": 8.8, "HISS": 7.5, "HSE06, relaxed": 8.9}, "range_in_decades": 2.1, "H's_rate_over_D's": 3.9}, "400 °C": {"prefactor_THz": 140.0, "log10_of_the_rate_per_second": {"r²SCAN": 10.3, "HSE06": 9.7, "DD-PBE0": 9.7, "HISS": 8.7, "HSE06, relaxed": 9.8}, "range_in_decades": 1.6, "H's_rate_over_D's": 2.8}}}, {"hop": "the proton moves to another O", "saddles_on_the_way": 1, "H_moves_Å": [1.13], "film's_change": {"furthest_move": "O by 0.45 Å", "bonds_broken": "1 Mg–O", "bonds_made": "1 In–O"}, "saddle": {"its_unstable_mode_moves_most": "H", "hydrogen": [{"nearest_O_Å": 1.185, "next_O_Å": 1.32, "between_those_O_Å": 2.46, "nearest_O's_metals": "Mg at 2.12 Å (6 O), In at 2.14 Å (6 O), In at 2.36 Å (6 O), In at 2.54 Å (6 O)", "Bader_charge_e": 0.59}], "atoms_within_3.5_Å_of_the_moving_H_xyz": "H 0.00 0.00 0.00; O -0.61 -1.01 -0.13; O 1.00 0.80 0.31; Mg 1.41 -1.32 0.46; In -2.28 -0.44 1.09; O 0.92 -0.94 2.43; O -0.48 0.66 -2.65; In 0.82 1.16 2.40; O -1.33 1.29 2.16; In -0.37 -1.44 -2.43; O 1.60 -1.77 -1.62; Mg 1.10 2.70 -0.22; O -2.82 1.07 -0.34", "imaginary_wavenumber_cm⁻¹": 972}, "end": {"hydrogen_is": "a hydroxyl", "hydrogen": [{"nearest_O_Å": 0.981, "next_O_Å": 2.11, "between_those_O_Å": 2.88, "nearest_O's_metals": "Mg at 2.10 Å (6 O), In at 2.16 Å (6 O), In at 2.50 Å (6 O), In at 2.61 Å (6 O)", "Bader_charge_e": 0.6}]}, "end_over_the_start_eV": {"r²SCAN": 0.45, "HSE06": 0.44, "DD-PBE0": 0.44, "HISS": 0.43, "HSE06, relaxed": 0.44}, "barrier_eV": {"r²SCAN": 0.7, "HSE06": 0.7, "DD-PBE0": 0.7, "HISS": 0.75, "HSE06, relaxed": 0.7}, "barrier's_range_across_methods": {"eV": 0.05, "percent_of_their_mean": 8}, "zero-point_change_eV": -0.11, "rates": {"100 °C": {"prefactor_THz": 450.0, "log10_of_the_rate_per_second": {"r²SCAN": 5.3, "HSE06": 5.2, "DD-PBE0": 5.2, "HISS": 4.5, "HSE06, relaxed": 5.2}, "range_in_decades": 0.7, "H's_rate_over_D's": 4.5}, "250 °C": {"prefactor_THz": 130.0, "log10_of_the_rate_per_second": {"r²SCAN": 7.4, "HSE06": 7.4, "DD-PBE0": 7.3, "HISS": 6.9, "HSE06, relaxed": 7.4}, "range_in_decades": 0.5, "H's_rate_over_D's": 3.0}, "400 °C": {"prefactor_THz": 71.0, "log10_of_the_rate_per_second": {"r²SCAN": 8.6, "HSE06": 8.6, "DD-PBE0": 8.6, "HISS": 8.2, "HSE06, relaxed": 8.6}, "range_in_decades": 0.4, "H's_rate_over_D's": 2.4}}}, {"hop": "the proton moves to another O", "saddles_on_the_way": 3, "H_moves_Å": [3.24], "film's_change": {"furthest_move": "Mg by 1.35 Å", "move_over_0.5_Å": "1 Mg", "bonds_broken": "2 Mg–O", "bonds_made": "2 In–O and 1 Mg–O"}, "saddle": {"its_unstable_mode_moves_most": "H", "hydrogen": [{"nearest_O_Å": 1.242, "next_O_Å": 1.25, "between_those_O_Å": 2.49, "nearest_O's_metals": "In at 2.16 Å (6 O), In at 2.21 Å (6 O), In at 2.30 Å (7 O)", "Bader_charge_e": 0.6}], "atoms_within_3.5_Å_of_the_moving_H_xyz": "H 0.00 0.00 0.00; O 0.04 1.21 0.29; O -0.16 -1.22 -0.24; Mg -1.24 -0.79 -1.76; In -0.82 -1.64 1.66; O 2.37 -0.35 -0.73; In 2.16 1.56 0.03; O -2.49 0.64 -1.31; O 0.06 0.33 -2.88; In -1.69 2.44 -0.32; In -0.11 1.73 2.53; In 2.29 -2.18 0.02; O 2.03 1.05 2.23; O 1.43 -2.11 1.94; O -0.29 -0.32 3.18; O -2.23 1.87 1.92", "imaginary_wavenumber_cm⁻¹": 1082}, "end": {"hydrogen_is": "a hydroxyl", "hydrogen": [{"nearest_O_Å": 0.97, "next_O_Å": 2.26, "between_those_O_Å": 2.83, "nearest_O's_metals": "In at 2.23 Å (6 O), In at 2.24 Å (6 O), In at 2.34 Å (7 O)", "Bader_charge_e": 0.56}]}, "end_over_the_start_eV": {"r²SCAN": 0.5, "HSE06": 0.5, "DD-PBE0": 0.49, "HISS": 0.47, "HSE06, relaxed": 0.5}, "barrier_eV": {"r²SCAN": 1.25, "HSE06": 1.23, "DD-PBE0": 1.23, "HISS": 1.23, "HSE06, relaxed": 1.22}, "barrier's_range_across_methods": {"eV": 0.03, "percent_of_their_mean": 2}, "zero-point_change_eV": -0.13, "rates": {"100 °C": {"prefactor_THz": 1800.0, "log10_of_the_rate_per_second": {"r²SCAN": -1.6, "HSE06": -1.3, "DD-PBE0": -1.4, "HISS": -1.4, "HSE06, relaxed": -1.2}, "range_in_decades": 0.4, "H's_rate_over_D's": 5.7}, "250 °C": {"prefactor_THz": 430.0, "log10_of_the_rate_per_second": {"r²SCAN": 2.6, "HSE06": 2.8, "DD-PBE0": 2.7, "HISS": 2.8, "HSE06, relaxed": 2.9}, "range_in_decades": 0.3, "H's_rate_over_D's": 3.3}, "400 °C": {"prefactor_THz": 210.0, "log10_of_the_rate_per_second": {"r²SCAN": 5.0, "HSE06": 5.1, "DD-PBE0": 5.1, "HISS": 5.1, "HSE06, relaxed": 5.2}, "range_in_decades": 0.2, "H's_rate_over_D's": 2.5}}}]}, {"charge": "−1", "start": {"hydrogen_is": "H on metal", "hydrogen": [{"nearest_O_Å": 2.426, "its_metals": "In at 1.95 Å (4 O), In at 2.02 Å (5 O)", "Bader_charge_e": -0.48}]}, "search": "22 relaxations at neighbouring places, 13 NEBs and 19 saddles", "ionising": "It can give electrons to the conduction band, as it becomes a hydroxyl. In r²SCAN the lowest such way found has its top 0.94 eV over the start. That is only an upper bound, and has no rate, since the band lies well over its true edge at this k-point.", "hops": [{"hop": "H moves among the metals", "saddles_on_the_way": 1, "H_moves_Å": [2.28], "film's_change": {"furthest_move": "O by 0.81 Å", "move_over_0.5_Å": "1 O", "bonds_broken": "1 In–O", "bonds_made": "1 Mg–O"}, "saddle": {"its_unstable_mode_moves_most": "H", "hydrogen": [{"nearest_O_Å": 2.194, "its_metals": "In at 1.77 Å (5 O), In at 1.98 Å (4 O)", "Bader_charge_e": -0.45}], "atoms_within_3.5_Å_of_the_moving_H_xyz": "H 0.00 0.00 0.00; In 1.16 0.07 1.34; In -0.91 -1.22 -1.27; O -2.16 0.21 -0.30; O 0.52 -0.35 -2.45; O 2.07 -1.49 0.10; O -0.19 1.60 2.03; In -1.83 0.16 1.84; O -0.51 -1.18 2.76; In 0.48 1.78 -2.48; O -0.50 -3.07 -0.44; O 2.90 1.19 0.79; In 2.61 -0.75 -1.77; Mg -0.88 -2.78 1.55; O 0.92 3.20 -0.97; O -2.76 -1.77 1.22; In -0.02 3.38 0.90", "imaginary_wavenumber_cm⁻¹": 131}, "end": {"hydrogen_is": "H on metal", "hydrogen": [{"nearest_O_Å": 2.305, "its_metals": "In at 1.84 Å (4 O), In at 1.97 Å (4 O), Mg at 2.22 Å (5 O), In at 2.23 Å (5 O)", "Bader_charge_e": -0.51}]}, "end_over_the_start_eV": {"r²SCAN": 0.23, "HSE06": 0.15, "DD-PBE0": 0.16, "HISS": 0.08, "HSE06, relaxed": 0.15}, "barrier_eV": {"r²SCAN": 0.38, "HSE06": 0.33, "DD-PBE0": 0.33, "HISS": 0.28, "HSE06, relaxed": 0.33}, "barrier's_range_across_methods": {"eV": 0.09, "percent_of_their_mean": 29}, "zero-point_change_eV": 0.0, "rates": {"100 °C": {"prefactor_THz": 8.9, "log10_of_the_rate_per_second": {"r²SCAN": 7.8, "HSE06": 8.4, "DD-PBE0": 8.4, "HISS": 9.1, "HSE06, relaxed": 8.4}, "range_in_decades": 1.3, "H's_rate_over_D's": 1.0}, "250 °C": {"prefactor_THz": 11.0, "log10_of_the_rate_per_second": {"r²SCAN": 9.4, "HSE06": 9.8, "DD-PBE0": 9.8, "HISS": 10.3, "HSE06, relaxed": 9.8}, "range_in_decades": 0.9, "H's_rate_over_D's": 1.0}, "400 °C": {"prefactor_THz": 12.0, "log10_of_the_rate_per_second": {"r²SCAN": 10.2, "HSE06": 10.6, "DD-PBE0": 10.6, "HISS": 11.0, "HSE06, relaxed": 10.6}, "range_in_decades": 0.7, "H's_rate_over_D's": 1.1}}}, {"hop": "H moves among the metals", "saddles_on_the_way": 1, "H_moves_Å": [2.85], "film's_change": {"furthest_move": "O by 1.70 Å", "move_over_0.5_Å": "2 O", "bonds_broken": "4 In–O", "bonds_made": "1 In–O and 1 Mg–O"}, "saddle": {"its_unstable_mode_moves_most": "H", "hydrogen": [{"nearest_O_Å": 2.256, "its_metals": "In at 1.81 Å (4 O), In at 2.15 Å (5 O), In at 2.23 Å (5 O)", "Bader_charge_e": -0.45}], "atoms_within_3.5_Å_of_the_moving_H_xyz": "H 0.00 0.00 0.00; In 0.15 -0.28 1.78; In -0.73 1.02 -1.75; In 1.38 -1.31 -1.17; O -0.70 -1.15 -1.81; O 1.55 0.78 -1.60; O -1.11 -1.85 1.35; O -0.29 2.53 -0.29; O 2.03 0.58 1.46; In -2.05 -2.06 -0.50; In 2.30 2.03 -0.13; O -1.31 0.89 2.66; O -3.21 -0.43 0.35; In -1.23 2.79 1.60", "imaginary_wavenumber_cm⁻¹": 308}, "end": {"hydrogen_is": "H on metal", "hydrogen": [{"nearest_O_Å": 2.416, "its_metals": "In at 1.80 Å (5 O), In at 2.06 Å (4 O), Mg at 2.41 Å (5 O)", "Bader_charge_e": -0.48}]}, "end_over_the_start_eV": {"r²SCAN": 0.35, "HSE06": 0.21, "DD-PBE0": 0.21, "HISS": 0.01, "HSE06, relaxed": 0.2}, "barrier_eV": {"r²SCAN": 1.08, "HSE06": 0.99, "DD-PBE0": 0.99, "HISS": 0.9, "HSE06, relaxed": 0.98}, "barrier's_range_across_methods": {"eV": 0.17, "percent_of_their_mean": 18}, "zero-point_change_eV": 0.01, "rates": {"100 °C": {"prefactor_THz": 17.0, "log10_of_the_rate_per_second": {"r²SCAN": -1.4, "HSE06": -0.1, "DD-PBE0": -0.2, "HISS": 1.0, "HSE06, relaxed": -0.1}, "range_in_decades": 2.4, "H's_rate_over_D's": 1.2}, "250 °C": {"prefactor_THz": 20.0, "log10_of_the_rate_per_second": {"r²SCAN": 2.9, "HSE06": 3.8, "DD-PBE0": 3.7, "HISS": 4.6, "HSE06, relaxed": 3.8}, "range_in_decades": 1.7, "H's_rate_over_D's": 1.2}, "400 °C": {"prefactor_THz": 22.0, "log10_of_the_rate_per_second": {"r²SCAN": 5.3, "HSE06": 5.9, "DD-PBE0": 5.9, "HISS": 6.6, "HSE06, relaxed": 6.0}, "range_in_decades": 1.3, "H's_rate_over_D's": 1.2}}}]}], "note_on_the_runs": "A run of rough relaxations has up to four, with the time of all and the steps of the longest.", "run_times": ["rough r²SCAN relaxations of a search, in our DFT code, 10 runs (146 atoms): 164 to 1,177 s each on 4 vCPUs (AMD EPYC, Intel Xeon).", "rough r²SCAN bands, with their saddles and descents, in our DFT code, 48 runs (146 atoms): 165 to 5,225 s each on 4 vCPUs (AMD EPYC, Intel Xeon).", "r²SCAN saddle search and single point, in our DFT code, 6 runs (146 atoms): 182 to 525 s each on 8 vCPUs (AMD EPYC, Intel Xeon).", "single points in HSE06, DD-PBE0, HISS, with the search for lower states, in our DFT code, 9 runs (146 atoms): 496 to 2,016 s each on 16 vCPUs (AMD EPYC, Intel Xeon).", "HSE06 saddle search and single point, in our DFT code, 5 runs (146 atoms): 465 to 1,621 s each on 16 vCPUs (AMD EPYC, Intel Xeon).", "r²SCAN relaxation and single point, in our DFT code, 5 runs (146 atoms): 123 to 315 s each on 8 vCPUs (AMD EPYC, Intel Xeon).", "HSE06 relaxation and single point, in our DFT code, 5 runs (146 atoms): 386 to 861 s each on 16 vCPUs (AMD EPYC, Intel Xeon).", "the whole cell's rough r²SCAN force constants, by finite differences, in our DFT code, 5 runs (146 atoms): 152 to 207 s each on one H100.", "the whole cell's rough r²SCAN force constants, by finite differences, in our DFT code, 2 runs (146 atoms): 2,090 to 4,760 s each on 16 vCPUs (AMD EPYC, Intel Xeon).", "single points in HSE06, DD-PBE0, HISS, with the search for lower states, in our DFT code (146 atoms): 39 s on one H100."]}